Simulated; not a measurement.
{"formula": "ZrRhAs", "space_group": "F-43m", "property": "piezoelectric response", "method": {"name": "r²SCAN, from the Berry phases and stresses of strained cells, the Born charges and the vibrations at Γ, at 0 K", "program": "dft", "known_error": "In our tests of r²SCAN on three crystals like wurtzite, d₃₃ was 2 to 20% from the measured one, and a soft crystal's coefficients, or those whose electrons' and atoms' parts largely cancel, can be much further off."}, "notes": ["The coefficients are the independent ones of one domain, in Voigt's notation, with x along a and y in the plane of a and b. e is for a held strain, and d for a free crystal. Both change sign in the inverted crystal.", "The remaining notes are on the crystal's structure and ground state.", "The gap in r²SCAN is typically 20 to 30% too narrow, by our tests."], "caution": "Some of these results are doubtful; see the notes after them.", "structure": {"cell": {"a": 6.072}, "sites": [["Zr", "4a", 0, 0, 0], ["Rh", "4c", 0.25, 0.25, 0.25], ["As", "4b", 0.5, 0.5, 0.5]], "relaxed_in": "r²SCAN", "starting_structure": "a calculated one, made by putting other elements into a structure from the Materials Project or the Crystallography Open Database and relaxing it with the learned potential PET-OMat"}, "values": {"largest_longitudinal_e_C_per_m2": 0.12, "largest_longitudinal_d_pC_per_N": 0.8, "largest_shear_d_pC_per_N": 1.3, "size_of_hydrostatic_d_pC_per_N": 0.0, "largest_longitudinal_g_mV_m_per_N": 4.1, "largest_thickness_coupling_k2_percent": 0.0, "largest_shear_thickness_coupling_k2_percent": 0.1, "largest_clamped_film_e31f_C_per_m2": 0.11, "largest_harvesting_figure_GPa": 0.06, "e_C_per_m2": {"e14": 0.1}, "d_pC_per_N": {"d14": 1.3}, "elastic_constants_GPa": {"C11": 227, "C12": 127, "C44": 74.4}}, "ground_state": {"method": "r²SCAN", "program": "dft", "energy_above_hull_meV_per_atom": 9, "magnetic_order": "none"}, "notes_on_the_results": {"notes": ["The longitudinal e is largest in size along [111], at +0.11 C/m². Of that, −0.38 comes from the electrons with the atoms held, and +0.49 from the atoms' shifts, to which the vibration at 222 cm⁻¹ (57% Zr and 43% Rh, by kinetic energy) gives +0.78.", "A plate's most nearly longitudinal thickness vibration has a coupling k² of under 0.1%, however the plate is cut. A shear thickness vibration's k² is up to 0.1%, with the normal along [110]. Its motion is along (x, y, z) = (0.00, 0.00, 1.00), with an e of 0.10 C/m² in size and a stiffness at zero field of 74.4 GPa. The static permittivity along that normal is 21.4.", "In a film that its substrate holds in the plane, the transverse coefficient e₃₁,f, which is the charge on its faces for a stretch in the plane, is up to 0.11 C/m² in size, with the film's normal along (x, y, z) = (0.53, 0.53, 0.67). With that normal, e₃₁,f is −0.11 C/m² for a stretch along (x, y, z) = (0.71, −0.71, 0.00), against −0.09 for one across that. Of the −0.11, +0.36 comes from the electrons with the atoms held, and −0.47 from the atoms' shifts, to which the vibration at 222 cm⁻¹ (57% Zr and 43% Rh, by kinetic energy) gives −0.74. The harvesting figure e₃₁,f²/ε is up to 0.06 GPa, with the normal along (x, y, z) = (0.53, 0.53, 0.67), where the film's relative permittivity is 21.4.", "In size, the largest longitudinal d is 0.8 pC/N, along [111]. The largest voltage coefficient g of a plate with electrodes on its faces, which is d over the free crystal's permittivity, both along its normal, is 4.1 mV m/N, along [111]. The largest shear coefficient of any cut is 1.3 pC/N in size, with the field along [001], and the shear in the plane normal to the field. The crystal isn't polar, so an equal pressure on all sides gives no polarisation.", "The electrons' and the atoms' parts largely cancel, so e and the figures that follow from it are rough.", "The remaining notes are on the crystal's structure and ground state.", "The crystal lies 9 meV per atom above another structure of this formula, one built by analogy with a form of ZrRhP, in space group Pnma."]}, "run_times": {"this_property": ["r²SCAN DFPT Γ-point phonons, permittivity and Born charges with their ground state (3 atoms, 7×7×7 k-mesh, further k-points of its own for the field's response): 23 s on 4 vCPUs (Intel Xeon).", "r²SCAN single point with Berry-phase polarisation, 3 runs (3 atoms, 8×8×8 k-mesh): 6 to 10 s each on 4 vCPUs (Intel Xeon), summing to 25 s.", "Together these used 3.2 vCPU-minutes."]}}